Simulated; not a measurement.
{"formula": "Tl3Tb2ErSe6", "space_group": "C2/m", "property": "refractive index and optical absorption", "method": {"name": "r²SCAN+rVV10 by independent particles, moved to HSE06's gap, without excitons, local fields, phonons or spin–orbit coupling", "program": "our DFT code", "known_error": "We have no test with 4f electrons held in the core, and in our tests on 54 other crystals with direct gaps over 1.2 eV, it missed the refractive index measured below the gap by 3% on average."}, "notes": ["If p, d or f levels of Tl form a band edge, spin–orbit coupling mixes them, which can brighten a weak or forbidden transition, though not one that parity forbids. The 4f electrons of Tb and Er are held in the core, so every transition from or to them is missing, and the real crystal can absorb light below these onsets.", "The onsets share the error of HSE06's gap. In our tests on six semiconductors with 4f electrons in the core, HSE06's gap was narrower than the measured one, mostly an edge of absorption, by 0.35 eV on average and by up to 0.6.", "Coordinates of k are in the reciprocal axes of the conventional cell.", "The remaining notes are on the crystal's structure and ground state.", "Tb and Er are calculated as trivalent, with their 4f electrons held in the core, so those moments and levels are left out. Their PAW files are pslibrary's, regenerated with an added f projector that was set by agreement with VASP.", "The gap in r²SCAN+rVV10 is typically 20 to 30% too narrow, by our tests.", "The ground state's values with spin–orbit coupling are our DFT code's without it, plus the changes that VASP finds in r²SCAN, since our DFT code can't add it with our PAW files that hold 4f electrons in the core."], "caution": "Some of these results are doubtful; see the notes after them.", "values": {"refractive_index_at_long_wavelengths": 2.74, "electronic_permittivity": 7.5, "refractive_index_at_589_nm": 2.99, "refractive_index_at_589_nm_by_polarisation": {"along a": 2.95, "along b": 2.95, "perpendicular to the ab plane": 3.07}, "birefringence_at_long_wavelengths": 0.094, "birefringence_at_589_nm": 0.121, "abbe_number": null, "onset_of_direct_absorption_at_1_per_μm_eV": 2.86, "onset_above_band_gap_eV": 1.16, "onset_of_direct_absorption_at_10_per_μm_eV": 3.42, "direct_absorption_at_589_nm_per_μm": 0, "efficiency_of_an_ideal_solar_cell_0.5_μm_thick_by_direct_absorption_percent": 3.7}, "structure": {"cell": {"a": 7.152, "b": 12.388, "c": 8.055, "beta": 107.22}, "sites": [["Tl", "2a", 0, 0, 0], ["Tl", "4g", 0, 0.3325, 0], ["Tb", "4h", 0, 0.1666, 0.5], ["Er", "2d", 0, 0.5, 0.5], ["Se", "4i", 0.239, 0, 0.7064], ["Se", "8j", 0.2335, 0.3351, 0.7055]], "relaxed_in": "r²SCAN+rVV10", "starting_structure": "a calculated one from the Alexandria database"}, "ground_state": {"method": "r²SCAN+rVV10", "program": "our DFT code", "energy_above_hull_meV_per_atom": 0, "magnetic_order_without_4f_moments": "none"}, "notes_on_the_results": {"notes": ["Every transition is moved up by 0.29 eV, which makes the least direct gap 2.21 eV, as in HSE06. The band gap in HSE06 is 1.70 eV, and without phonons nothing is absorbed between the two.", "The transition across r²SCAN+rVV10's least direct gap, at the zone-boundary point k = (0, 0, 0.5), is weak: its Kane energy 2|p|²/m is 0.03 eV, as a mean over polarisations. That is summed over the 2 transitions within about 0.03 eV of the lowest. The first transition at that point whose mean Kane energy is 1 eV or more lies 0.42 eV higher.", "Direct absorption that is under 1 per μm, but can still matter in a thick piece, begins at the least direct gap of 2.21 eV.", "The polarisations' onsets lie close together: their spread, from where one reaches 1 per μm to where all do, is 0.07 eV.", "Up to 9 eV, the mean ε₂, smoothed by 0.1 eV, has peaks of 15 at 3.9 eV, 16 at 4.6 eV and 3.5 at 8.1 eV.", "The mean index rises by 0.2389 from 656 to 486 nm, for an Abbe number of 8.3, which doesn't count, since the crystal absorbs at or near those wavelengths.", "Sunlight (AM1.5G) offers 22.3 mA/cm² above the band gap of 1.70 eV, of which a film 500 nm thick on a mirror, with no reflection at its front, absorbs 3.0 by direct transitions. With only the radiative loss of a perfect absorber with that gap, a film's efficiency would be 3.7%. With so indirect a gap a real film also absorbs with a phonon's help, as silicon does, and could be far more efficient.", "Spin–orbit coupling, which is left out, narrows the least direct gap by an estimated 0.23 eV, and may move the onsets by as much. The absorption at 589 nm could then be much stronger."]}, "run_times": {"this_property": ["Our DFT code, HSE06 single point with band energies (12 atoms, 48 k-points, bands at 4 k-points): 3.9 min on 16 vCPUs (Intel Xeon).", "Our DFT code, r²SCAN+rVV10 single point with independent-particle optics (12 atoms, 48 k-points, 160 bands, k·p interpolation between the k-points): 3.5 min on 4 vCPUs (Intel Xeon).", "Our DFT code, r²SCAN+rVV10 single point with independent-particle optics (12 atoms, 48 k-points, 1 k-point for the optics, 38 empty bands): 78 s on 4 vCPUs (Intel Xeon).", "Together these used 81 vCPU-minutes."]}}